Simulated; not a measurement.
{"formula": "Ag3Sc3ZrS8", "space_group": "R-3m", "property": "Seebeck coefficient against doping and temperature", "of": {"carriers": "electrons"}, "method": {"name": "Boltzmann equation at a constant relaxation time, on HSE06's bands with spin–orbit coupling, as our own script fitted them to its levels and r²SCAN's", "program": "The DFT code and BoltzTraP2 26.3.1", "known_error": "In our only tests with gaps over 1 eV in r²SCAN, on three oxides and TiCoSb, whose gaps reach 2.2 eV, it fell short of all 14 measured coefficients, typically by a third."}, "notes": ["BoltzTraP2 interpolated the bands from 305 k-points that symmetry leaves distinct, and misses further points near the edges by about 1 meV.", "Each mass is that of one parabolic band with as many electrons and the same conductivity or Seebeck coefficient.", "The values without an axis are for grains of all orientations side by side.", "While one sign of carrier conducts, the coefficient depends on how the relaxation time changes with energy, and not on its length. The second set of values has scattering in proportion to the density of states, which in doped crystals missed measurements by more, nearly always falling short, and sometimes had the wrong sign.", "Doping only moves the Fermi level in the static crystal's bands, which is crude at 10²¹ per cm³. Phonon drag and polarons are left out, and whether the crystal can be so doped or so heated isn't calculated.", "The remaining notes are on the crystal's structure and ground state.", "r²SCAN puts Cu's and Ag's filled d levels too high, so such a compound's gap is typically 0.6 to 1.1 eV too narrow, and can close."], "caution": "Some of these results are doubtful; see the notes after them.", "structure": {"cell": {"a": 7.498, "c": 19.042}, "sites": [["Ag", "9d", 0.5, 0, 0.5], ["Sc", "9e", 0.5, 0, 0], ["Zr", "3a", 0, 0, 0], ["S", "6c", 0, 0, 0.2582], ["S", "18h", 0.1661, 0.8339, 0.0746]], "relaxed_in": "r²SCAN", "starting_structure": "a calculated one from the Alexandria database"}, "values": {"net_doping_per_cm3": [1e+18, 1e+19, 1e+20, 1e+21], "seebeck_coefficient_microvolt_per_K": {"300 K": [-595, -399, -220, -104], "600 K": [-729, -531, -338, -166], "900 K": [-785, -586, -389, -200]}, "seebeck_coefficient_with_scattering_by_density_of_states_microvolt_per_K": {"300 K": [-491, -296, -127, -46], "600 K": [-624, -427, -239, -108], "900 K": [-710, -512, -318, -158]}, "seebeck_coefficient_by_axis_microvolt_per_K": {"a": {"300 K": [-604, -408, -230, -110], "600 K": [-740, -542, -348, -172], "900 K": [-792, -594, -396, -205]}, "c": {"300 K": [-561, -365, -183, -62], "600 K": [-670, -472, -278, -111], "900 K": [-725, -526, -330, -145]}}, "conductivity_over_relaxation_time_1e18_per_ohm_m_s": {"300 K": [0.024, 0.24, 2.4, 21], "600 K": [0.022, 0.22, 2.2, 20], "900 K": [0.02, 0.2, 2.0, 19]}, "conductivity_over_relaxation_time_by_axis_1e18_per_ohm_m_s": {"a": {"300 K": [0.029, 0.29, 2.8, 28], "600 K": [0.028, 0.28, 2.8, 28], "900 K": [0.027, 0.27, 2.7, 26]}, "c": {"300 K": [0.016, 0.16, 1.4, 7.7], "600 K": [0.0096, 0.096, 0.91, 6.3], "900 K": [0.0067, 0.067, 0.65, 5.1]}}, "fermi_level_above_the_conduction_band_bottom_eV": {"300 K": [-0.1, -0.04, 0.03, 0.14], "600 K": [-0.28, -0.16, -0.04, 0.11], "900 K": [-0.49, -0.31, -0.13, 0.08]}, "conductivity_mass_in_electron_masses": {"300 K": [1.2, 1.2, 1.2, 1.3], "600 K": [1.3, 1.3, 1.3, 1.4], "900 K": [1.4, 1.4, 1.4, 1.5]}, "seebeck_mass_in_electron_masses": {"300 K": [2.2, 2.2, 2.5, 3.8], "600 K": [3.1, 3.1, 3.2, 3.5], "900 K": [3.2, 3.2, 3.2, 3.2]}, "highest_power_factor_over_relaxation_time_1e10_W_per_m_K2_s": {"300 K": 23, "600 K": 56, "900 K": 77}, "doping_at_that_power_factor_per_cm3": {"300 K": 1e+21, "600 K": 1e+21, "900 K": 1e+21}, "seebeck_coefficient_at_that_power_factor_microvolt_per_K": {"300 K": -104, "600 K": -166, "900 K": -200}, "gap_of_these_bands_eV": 2.13}, "ground_state": {"method": "r²SCAN", "program": "dft", "energy_above_hull_meV_per_atom": 42, "magnetic_order": "none"}, "notes_on_the_results": {"notes": ["The bands are r²SCAN's, corrected by a fit to HSE06's own levels at 34 k-points. Near the edges the fit misses a point that is left out of it by about 6 meV, on average.", "The bands have a gap of 2.13 eV, against a gap of 1.47 eV in r²SCAN with spin–orbit coupling.", "Within 0.3 eV of their bottom, the conduction bands have minima at Γ (one valley, shared by 2 bands) and at Γ (one valley, 0.14 eV higher).", "The highest power factor is sought among the dopings of 10¹⁷ to 10²¹ per cm³ that give the coefficient the carriers' own sign, and leave the Fermi level within 0.5 eV of the gap. At 300, 600 and 900 K it is still rising at one of those limits."]}, "run_times": {"this_property": ["r²SCAN+SOC single point with band energies, 8 runs (15 atoms, 3×3×3 k-mesh): from 13 s (bands at 4 k-points) to 58 s (bands at 60 k-points) on 16 vCPUs, summing to 4.3 min.", "Gaussian-process model of a hybrid's correction to the bands, 3 runs: 2 s each on 4 vCPUs (AMD EPYC), summing to 6 s.", "HSE06+SOC single point with band energies, 3 runs (15 atoms, 16 k-points, light settings): from 2.2 min (bands at 9 k-points) to 2.4 min (bands at 12 k-points) on 32 vCPUs (Intel Xeon), summing to 6.8 min.", "BoltzTraP2, band interpolation and Boltzmann transport (15 atoms, 12 bands, 305 irreducible k-points): 5 s on 4 vCPUs (AMD EPYC).", "BoltzTraP2, band interpolation and search for valleys (15 atoms, 12 bands, 305 irreducible k-points): 2 s on 4 vCPUs (AMD EPYC).", "Together these used 4.8 vCPU-hours."]}}